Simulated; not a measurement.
{"formula": "Sr4NF5", "space_group": "Immm", "property": "relaxed structure and formation energy", "method": {"name": "r²SCAN", "program": "dft", "known_error": "On oxides and halides in our tests, it missed measured formation enthalpies by 0.07 eV per atom and volumes by 1% on average. Its competing phases and elements may have used one too. Put on one zero, their energies agreed within 0.13 meV per atom in nine of ten, but about one magnetic run in fifty ended in another state."}, "notes": ["A learned potential took the relaxation's first steps, and DFT finished it. No distortion of lower symmetry was looked for, except any that an order of spins or orbitals brings, so the crystal may be unstable against one.", "The hull is built from a list of measured and predicted phases of these elements, in the same method. Most of those were relaxed by a learned potential and then loosely by DFT, which in a few left the potential's cell as it was.", "A label such as Sr1 counts that element's sites, in the structure's order.", "The formation energy is relative to fcc Sr (ferromagnetic in r²SCAN, unlike the real metal; the moments lower that metal by about 8 meV per Sr atom), N₂ molecules and F₂ molecules.", "Our list of phases has no other structure of this formula, so none was compared.", "The gap of a halide in r²SCAN is typically 25 to 35% too narrow, by our tests."], "values": {"formation_energy_eV_per_atom": -3.319, "energy_above_hull_meV_per_atom": 54, "cohesive_energy_eV_per_atom": 4.96, "band_gap_eV": 1.91, "gap_is_direct": false, "least_direct_gap_eV": 2.04, "density_g_per_cm3": 4.17, "volume_Å3_per_atom": 18.29, "magnetic_order": "none", "dimensions_of_bonding": 3, "is_polar": false, "nearest_neighbours_Å": {"Sr–F": 2.45, "Sr–N": 2.57}, "neighbours": {"Sr1": "4 F (2 at 2.45 and 2 at 2.59 Å) and 2 N at 2.57 Å [SrF₄N₂ octahedron, angles 84 to 96°]", "Sr2": "6 F (4 at 2.50 and 2 at 2.58 Å) and 1 N at 2.67 Å", "N": "6 Sr (4 at 2.57 and 2 at 2.67 Å)", "F1": "4 Sr at 2.59 Å", "F2": "4 Sr (1 at 2.45, 2 at 2.50 and 1 at 2.58 Å)"}, "shortest_distances_of_other_pairs_Å": {"Sr–Sr": 3.42}, "lowest_mixture_of_other_formulas": [{"formula": "SrF2", "space_group": "Fm-3m", "share_of_atoms": 0.6, "formation_energy_eV_per_atom": -4.24, "structure_is_from": "the Materials Project"}, {"formula": "Sr2NF", "space_group": "R-3m", "share_of_atoms": 0.4, "formation_energy_eV_per_atom": -2.072, "structure_is_by_analogy": true}], "energy_above_that_mixture_meV_per_atom": 54}, "structure": {"cell": {"a": 3.83, "b": 6.911, "c": 13.819}, "sites": [["Sr", "4g", 0, 0.2524, 0], ["Sr", "4i", 0, 0, 0.3065], ["N", "2c", 0.5, 0.5, 0], ["F", "2b", 0, 0.5, 0.5], ["F", "8l", 0, 0.2699, 0.1772]], "relaxed_in": "r²SCAN", "before_relaxation": {"source": "a calculated one from the Alexandria database", "space_group": "Immm", "cell": {"a": 3.863, "b": 6.993, "c": 13.987}, "sites": [["Sr", "4g", 0, 0.254, 0], ["Sr", "4i", 0, 0, 0.3076], ["N", "2c", 0.5, 0.5, 0], ["F", "2b", 0, 0.5, 0.5], ["F", "8l", 0, 0.2705, 0.1767]]}}, "notes_on_the_results": {"notes": ["Through its 2 N and 4 F, Sr1 shares edges with 8 Sr, and corners with 6 Sr (Sr–F/N–Sr 131 to 180°). Through its 1 N and 6 F, Sr2 shares edges with 10 Sr, and corners with 3 Sr.", "No moments survive from a start with parallel spins.", "The band gap is indirect, from the zone-boundary point k = (0.5, 0, 0.5) to Γ. The least direct gap lies at Γ. Here k is in the reciprocal axes of the conventional cell."]}, "run_times": {"relaxation_and_ground_state": ["The learned potential PET-MAD, first guess at the structure, which DFT may not use (10 atoms): 16 s on 4 vCPUs (AMD EPYC).", "r²SCAN single point, 2 runs (10 atoms): 10 s (48 k-points, spin-polarised) and 10 s (240 k-points) on 4 vCPUs (AMD EPYC).", "r²SCAN relaxation (10 atoms, 48 k-points, 4 steps): 11 s on 4 vCPUs (AMD EPYC).", "r²SCAN single point with band energies, 2 runs (10 atoms, 48 k-points): 7 s (bands at 9 k-points) and 12 s (bands at 74 k-points) on 4 vCPUs (AMD EPYC).", "Together these used 4.4 vCPU-minutes."]}}